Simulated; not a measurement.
{"formula": "C2H12F6N2Si", "space_group": "Pnnm", "property": "lattice thermal conductivity", "of": {"temperature_K": 300}, "method": {"name": "the phonons' Boltzmann equation with three-phonon, four-phonon and isotope scattering, and wave-like tunnelling between branches, on forces from r²SCAN+rVV10", "program": "The DFT code, phono3py 4.13 and FourPhonon 1.3, with our own scripts for the force constants", "known_error": "In our tests near 300 K, some in PBEsol, crystals that were too anharmonic for this method or had imaginary modes came out at 0.3 to 4 times the measured value."}, "notes": ["The crystal is taken as perfectly ordered, and any mixing of its elements on one kind of site, as in a solid solution, would usually lower the conductivity, and greatly if their masses differ widely.", "An element's sites are numbered in the order in which the structure lists them.", "Wavevectors q are in the reciprocal axes of the conventional cell.", "The remaining notes are on the crystal's structure and ground state.", "In a crystal of molecules, the gap in r²SCAN+rVV10 was typically 35 to 45% narrower than by G₀W₀ in our tests."], "caution": "Some of these results are doubtful; see the notes after them.", "structure": {"cell": {"a": 7.005, "b": 9.361, "c": 6.04}, "sites": [["N", "4g", 0.3409, 0.2971, 0], ["H", "4g", 0.2159, 0.2398, 0], ["H", "4g", 0.3618, 0.7321, 0], ["H", "8h", 0.0054, 0.3645, 0.3532], ["H", "8h", 0.1595, 0.8635, 0.3642], ["Si", "2a", 0, 0, 0], ["C", "4g", 0.4896, 0.7978, 0], ["F", "4g", 0.0354, 0.8206, 0], ["F", "8h", 0.1689, 0.0203, 0.1985]], "relaxed_in": "r²SCAN+rVV10", "starting_structure": "a calculated one from the Materials Project"}, "values": {"conductivity_W_per_m_K": null}, "ground_state": {"method": "r²SCAN+rVV10", "program": "dft", "energy_above_hull_meV_per_atom": 49, "magnetic_order": "none"}, "notes_on_the_results": {"notes": ["The conductivity isn't settled, since the calculation gives its phonons a mean width of 54.6% of their frequencies, counting none as over 100%, which is too wide for the method, whose limit is 8%. That width may be the method's error, since the crystal has stiff bonds, with phonons up to 3369 cm⁻¹, and where such bonds swing, as in a molecular ion, this method can overstate four-phonon scattering. Without four-phonon scattering, whose calculated rates are unsure once they are so high, the mean width would be 7.8%. The fitted force constants give no imaginary phonon.", "Much of the heat would pass by tunnelling between modes, which this method overestimates in a crystal of weakly bound layers, chains or molecules. The solution itself came to 4.19 W/(m K), as a mean over directions. That and the figures below may be far off, and count as no values. In our tests, crystals that were too anharmonic mostly came out at 0.4 to 0.9 times their measured conductivities, but CuI at 4 times. The force constants were fitted to the forces in 36 randomly displaced supercells, with Born charges found by perturbation theory with r²SCAN.", "By direction, the solution came to 3.29 W/(m K) along a, 4.14 along b and 5.14 along c. The lowest isn't settled, since much of it is tunnelling between modes, which this method overestimates across weakly bound layers or chains. The middle principal value, 4.14, may be too high, since 96% of it is tunnelling between modes, which this method overestimates across weakly bound chains or molecules.", "The heat capacity is 2.13 MJ/(m³ K). In displacements as large as classical thermal motion's, the cubic forces are 15% of the harmonic ones. The strongest bonds set that figure, which says little of a loosely held atom. Over all the modes, most of which carry little heat, the phonons' widths are on average 54.6% of their frequencies, and would be 7.8% without four-phonon scattering. Four-phonon collisions make 49% of the scattering of those that carry the heat.", "Half of the heat is carried by phonons below 27 cm⁻¹, and nine tenths below 81, in a spectrum that reaches 3369 and whose widest gap runs from 1678 to 3089. Half is carried by free paths of over 2.4 nm, in modes that hold 0.81% of the heat capacity. Half is carried by phonons that are faster than 1.8 km/s, and half by those that live longer than 1.2 ps. These medians follow whichever modes still carry the heat, so more scattering can raise them.", "By frequency, in steps of 50 cm⁻¹ from zero, the shares of the heat are 69, 22, 1, 0, 1, 1, 0, 0 and 0%, with 5% above 450. By branch, counted from the lowest at each wavevector, the first 6 carry 37, 24, 3, 2, 3 and 9%, and the other 132 together 22%.", "These are the 8 modes with the largest shares of the heat on this mesh of 105 wavevectors, each with its number of equivalent wavevectors, its frequency, speed and lifetime, and their joint share: branch 1 at q = (0, 1/3, 1/7), ×4, 24 cm⁻¹, 1.9 km/s, 3.2 ps, 5.9%; branch 1 at q = (1/5, 0, 0), ×2, 12 cm⁻¹, 1.4 km/s, 11 ps, 5.5%; branch 2 at q = (1/5, 0, 0), ×2, 21 cm⁻¹, 2.4 km/s, 3.7 ps, 5.5%; branch 2 at q = (1/5, 1/3, 1/7), ×8, 32 cm⁻¹, 2.0 km/s, 1.2 ps, 4.2%; branch 2 at q = (1/5, 1/3, 0), ×4, 26 cm⁻¹, 2.0 km/s, 1.9 ps, 4.0%; branch 2 at q = (0, 1/3, 0), ×2, 25 cm⁻¹, 2.1 km/s, 2.7 ps, 4.0%; branch 1 at q = (1/5, 1/3, 1/7), ×8, 24 cm⁻¹, 1.5 km/s, 2.1 ps, 4.0%; branch 1 at q = (1/5, 1/3, 0), ×4, 23 cm⁻¹, 1.3 km/s, 4.5 ps, 3.8%. The modes nearest Γ also stand for the longer waves that the mesh misses, so their shares, and those of the lowest frequencies, depend on the mesh. The four-phonon rates are sampled at random, so the lifetime and share of a mode that is scattered mostly that way can be far off.", "It would be 7% higher without four-phonon scattering, the same with one isotope of each element, and the same by relaxation times, which treat every collision as resisting the flow. Tunnelling between modes gives 97% of it, or 4.1 W/(m K), which is left out of the shares of the heat above. In grains of 100 nm, whose walls scatter every phonon, it is 4.19 W/(m K), or 100% as much. That includes 4.1 W/(m K) of tunnelling, which was calculated again with the walls' scattering added to the modes' widths. Of the heat in those grains, tunnelling aside, half is carried below 30 cm⁻¹ and nine tenths below 85, and the lowest three branches carry 63%. Tunnelling isn't calculated again for the mean values without four-phonon scattering and with one isotope of each element, but is held at 4.1 W/(m K).", "By the fitted force constants, the lowest optical mode at Γ is 36 cm⁻¹, with 91% of its kinetic energy on F (65% on F2 and 27% on F1); and the lowest mode of the waves that double the cell, at q = (1/2, 1/2, 0), is 28 cm⁻¹, moving the atoms mostly along c, with 57% of its kinetic energy on F (38% on F2 and 19% on F1), 15% on Si, 12% on N and 11% on C. Under 40 cm⁻¹ the fit can be off by tens of cm⁻¹, and can hide a weak instability. A mode can be low because its atoms are heavy, so these shares needn't show which atom is held most loosely.", "At 300 K its phonons are strongly damped. Heat then also shifts their frequencies, which is left out, and can change the value by a third or more. The widths and the four-phonon share may be too high, and the conductivity too low, since the crystal has stiff bonds, with phonons up to 3369 cm⁻¹, and where such bonds swing, as in a molecular ion, this method can overstate four-phonon scattering. Hydrogen's zero-point motion is large, and its effect on the force constants is left out. In our test, r²SCAN gave LiH 1.5 times its measured conductivity, and NaH 3 times a pressed pellet's.", "In its harmonic spectrum, by frozen waves, a mode at Γ or on the zone's boundary is too soft, beside the calculation's noise, to be sure of its frequency or that it's real."]}, "run_times": {"this_property": ["Drawing of randomly displaced supercells: 4 s on 4 vCPUs (AMD EPYC).", "r²SCAN+rVV10 single point, 40 runs: from 5 s (184 atoms, 2 k-points) to 38 s (230 atoms, 2 k-points) on 16 vCPUs, summing to 10 min.", "r²SCAN DFPT permittivity and Born charges with their ground state (46 atoms, 24 k-points, further k-points of its own for the field's response): 28 s on 16 vCPUs (Intel Xeon).", "phono3py and FourPhonon, phonon Boltzmann transport with three-phonon scattering and randomly sampled four-phonon processes, after a fit of force constants to given forces (46 atoms, 105 three-phonon q-points): 8.4 min on 16 vCPUs (AMD EPYC).", "Together these used 5.1 vCPU-hours."]}}